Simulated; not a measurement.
{"formula": "Ni5Rh4Ir", "space_group": "C2/m", "property": "relaxed structure and formation energy", "method": {"name": "r²SCAN", "program": "dft", "known_error": "On magnetic metals in our tests, it missed measured formation enthalpies by 0.08 eV per atom and volumes by 2% on average. Its competing phases and elements may have used any of our builds. Put on one zero, their energies agreed within 0.13 meV per atom in nine of ten, but about one magnetic run in fifty ended in another state."}, "notes": ["A learned potential took the relaxation's first steps, and DFT finished it. No distortion of lower symmetry was looked for, except any that an order of spins or orbitals brings, so the crystal may be unstable against one.", "The values with spin–orbit coupling rest on a further run, with no atom moved and the spins started along c. All the others leave it out.", "The hull is built from a list of measured and predicted phases of these elements, in the same method. Most of those were relaxed by a learned potential and then loosely by DFT, which in a few left the potential's cell as it was.", "In our tests the cohesive energies of 22 transition metals missed by 0.4 eV per atom on average, and a compound carries its elements' errors in proportion.", "The states at the Fermi level are averaged over about 0.1 eV.", "A label such as Ni1 counts that element's sites, in the structure's order.", "The formation energy is relative to ferromagnetic fcc Ni, fcc Rh and fcc Ir.", "Our list of phases has no other structure of this formula, so none was compared.", "r²SCAN can give a metal moments that are too large, or that the real one lacks, and can choose the wrong order."], "values": {"formation_energy_eV_per_atom": 0.03, "energy_above_hull_meV_per_atom": 39, "cohesive_energy_eV_per_atom": 5.19, "band_gap_eV": 0.0, "states_at_fermi_level_per_eV_per_atom": 1.05, "unenhanced_sommerfeld_coefficient_mJ_per_K2_per_mol_of_atoms": 2.47, "density_g_per_cm3": 12.0, "volume_Å3_per_atom": 12.42, "magnetic_order": "ferromagnetic", "kind_of_order_is_decided_in_this_method": true, "net_moment_μB_per_formula_unit": 7.22, "formation_energy_with_spin_orbit_eV_per_atom": 0.026, "band_gap_with_spin_orbit_eV": 0.0, "states_at_fermi_level_with_spin_orbit_per_eV_per_atom": 1.07, "dimensions_of_bonding": 3, "is_polar": false, "nearest_neighbours_Å": {"Ni–Rh": 2.51, "Ni–Ir": 2.58}, "neighbours": {"Ni1": "4 Rh at 2.57 Å, 6 Ni (4 at 2.58 and 2 at 2.64 Å) and 2 Ir at 2.58 Å [cuboctahedron]", "Ni2": "7 Rh (5 at 2.58 and 2 at 2.59 Å) and 5 Ni (2 at 2.59, 2 at 2.61 and 1 at 2.64 Å) [cuboctahedron]", "Ni3": "6 Rh at 2.51 to 2.66 Å, 4 Ni (2 at 2.58 and 2 at 2.61 Å) and 2 Ir at 2.61 Å [cuboctahedron]", "Rh1": "7 Ni at 2.58 to 2.62 Å, 4 Rh (2 at 2.60 and 2 at 2.64 Å) and 1 Ir at 2.62 Å [cuboctahedron]", "Rh2": "8 Ni at 2.51 to 2.66 Å, 2 Ir at 2.63 Å and 2 Rh at 2.64 Å [cuboctahedron]", "Ir": "6 Ni (2 at 2.58 and 4 at 2.61 Å) and 6 Rh (2 at 2.62 and 4 at 2.63 Å) [cuboctahedron]"}, "shortest_distances_of_other_pairs_Å": {"Ir–Ir": 3.68}, "lowest_mixture_of_other_formulas": [{"formula": "Ni4Rh", "space_group": "I4/m", "share_of_atoms": 0.625, "formation_energy_eV_per_atom": -0.002, "structure_is_from": "Alexandria"}, {"formula": "Rh2Ir", "space_group": "Immm", "share_of_atoms": 0.188, "formation_energy_eV_per_atom": -0.025, "structure_is_from": "Alexandria"}, {"formula": "Rh4Ir", "space_group": "I4/m", "share_of_atoms": 0.188, "formation_energy_eV_per_atom": -0.018, "structure_is_from": "Alexandria"}], "energy_above_that_mixture_meV_per_atom": 39}, "structure": {"cell": {"a": 13.331, "b": 3.678, "c": 5.169, "beta": 101.54}, "sites": [["Ni", "2a", 0, 0, 0], ["Ni", "4i", 0.2018, 0, 0.1017], ["Ni", "4i", 0.4009, 0, 0.7033], ["Rh", "4i", 0.2005, 0, 0.6003], ["Rh", "4i", 0.4001, 0, 0.1878], ["Ir", "2c", 0, 0, 0.5]], "relaxed_in": "r²SCAN", "before_relaxation": {"source": "a calculated one from the Alexandria database", "space_group": "C2/m", "cell": {"a": 13.434, "b": 3.733, "c": 5.201, "beta": 101.74}, "sites": [["Ni", "2a", 0, 0, 0], ["Ni", "4i", 0.2005, 0, 0.1031], ["Ni", "4i", 0.4014, 0, 0.6991], ["Rh", "4i", 0.2006, 0, 0.6024], ["Rh", "4i", 0.3997, 0, 0.1866], ["Ir", "2c", 0, 0, 0.5]]}}, "run_times": {"relaxation_and_ground_state": ["The learned potential PET-OMat, first guess at the structure, which DFT may not use (10 atoms): 9 s on 4 vCPUs (AMD EPYC).", "r²SCAN single point, 2 runs (10 atoms): 11 s (280 k-points, light settings) and 24 s (80 k-points, spin-polarised) on 4 vCPUs.", "r²SCAN single point, 14 runs (10 atoms): from 10 s (280 k-points, spin-polarised, light settings) to 26 s (768 k-points) on 16 vCPUs, summing to 3.2 min.", "r²SCAN relaxation, 3 runs (10 atoms): from 12 s (336 k-points, 5 steps) to 45 s (756 k-points, spin-polarised, 4 steps) on 16 vCPUs (AMD EPYC), summing to 83 s.", "r²SCAN single point with band energies, 2 runs (10 atoms, 756 k-points, bands at 244 k-points, spin-polarised): 40 to 45 s each on 16 vCPUs (AMD EPYC).", "r²SCAN single point with density of states (10 atoms, 162 k-points, 1,296-point k-mesh for the density of states, spin-polarised): 19 s on 16 vCPUs (Intel Xeon).", "r²SCAN+SOC single point with density of states (10 atoms, 162 k-points, 1,296-point k-mesh for the density of states): 93 s on 16 vCPUs (Intel Xeon).", "Together these used 2.2 vCPU-hours."]}}